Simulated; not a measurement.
{"formula": "Na2BeF4", "space_group": "P2_1/c", "property": "dielectric response", "method": {"name": "r²SCAN perturbation theory, at 0 K", "program": "dft", "known_error": "In our tests against measurements, in r²SCAN, electronic permittivities of main-group and closed-shell compounds were typically 4% too high (65 crystals), and static ones under 20 were 4% off (85, mostly measured at room temperature)."}, "notes": ["The indices and the reflectance, at normal incidence, hold well below the gap and above the vibrations, and the polarisability is by Clausius and Mossotti's relation. A single permittivity is a mean over directions, and the single index and the reflectance follow from the mean electronic permittivity. The principal indices are listed lowest first, and the birefringence is their spread.", "Tensors have x along a and y in the plane of a and b, and a Born tensor is that of the atom at its site's listed position, with a row for each direction of the field. An element's sites are numbered in the structure's order.", "The listed frequencies are harmonic, at Γ and transverse, with each degenerate set given once. Stability away from Γ wasn't calculated.", "The remaining notes are on the crystal's structure and ground state.", "The gap of a halide in r²SCAN is typically 25 to 35% too narrow, by our tests."], "structure": {"cell": {"a": 5.533, "b": 7.926, "c": 8.773, "beta": 118.44}, "sites": [["Na", "4e", 0.0865, 0.1562, 0.3735], ["Na", "4e", 0.3531, 0.0137, 0.1338], ["Be", "4e", 0.2544, 0.6952, 0.9621], ["F", "4e", 0.0154, 0.6821, 0.433], ["F", "4e", 0.1743, 0.6067, 0.7896], ["F", "4e", 0.2876, 0.5644, 0.1015], ["F", "4e", 0.4818, 0.1957, 0.9777]], "relaxed_in": "r²SCAN", "starting_structure": "a measured one from the Crystallography Open Database"}, "values": {"static_permittivity": 4.51, "electronic_permittivity": 1.75, "ionic_permittivity": 2.75, "refractive_index": 1.32, "principal_refractive_indices": [1.323, 1.325, 1.325], "birefringence": 0.003, "reflectance_below_the_gap": 0.019, "electronic_polarisability_Å3_per_formula_unit": 4.06, "static_permittivity_tensor": [[4.05, 0, 0.09], [0, 4.67, 0], [0.09, 0, 4.81]], "electronic_permittivity_tensor": [[1.75, 0, 0], [0, 1.76, 0], [0, 0, 1.75]], "born_charges_e": [{"site": "Na1", "mean": 1.03, "tensor": [[1.04, -0.02, -0.01], [-0.04, 1.04, -0.05], [-0.01, -0.04, 1.02]]}, {"site": "Na2", "mean": 1.05, "tensor": [[1.04, 0.02, -0.02], [0.02, 1.05, 0.02], [-0.01, 0.02, 1.05]]}, {"site": "Be", "mean": 1.67, "tensor": [[1.67, 0.01, 0], [0, 1.69, 0.01], [-0.01, 0.01, 1.66]]}, {"site": "F1", "mean": -0.95, "tensor": [[-1.05, -0.21, -0.03], [-0.21, -0.96, -0.06], [-0.03, -0.06, -0.84]]}, {"site": "F2", "mean": -0.93, "tensor": [[-0.77, 0.05, 0.1], [0.05, -0.92, -0.14], [0.1, -0.14, -1.11]]}, {"site": "F3", "mean": -0.94, "tensor": [[-0.85, -0.05, 0.06], [-0.06, -0.96, 0.17], [0.07, 0.17, -1.0]]}, {"site": "F4", "mean": -0.94, "tensor": [[-1.09, -0.17, -0.09], [-0.16, -0.94, -0.05], [-0.1, -0.06, -0.79]]}], "infrared_active_frequencies_cm-1": [91, 96, 100, 115, 116, 144, 144, 151, 160, 170, 184, 193, 203, 209, 209, 215, 220, 222, 229, 241, 255, 285, 291, 295, 319, 376, 379, 394, 395, 405, 409, 568, 570, 775, 784, 831, 834, 870, 915], "permittivity_that_each_adds": [0.03, 0.11, 0.11, 0.03, 0.0, 0.05, 0.04, 0.0, 0.04, 0.28, 0.0, 0.01, 0.22, 0.27, 0.41, 0.02, 0.08, 0.04, 0.13, 0.16, 0.28, 0.02, 0.0, 0.01, 0.0, 0.0, 0.01, 0.01, 0.0, 0.01, 0.0, 0.0, 0.0, 0.13, 0.01, 0.02, 0.1, 0.09, 0.0], "other_optical_frequencies_cm-1": [81, 96, 98, 99, 108, 128, 133, 146, 148, 156, 164, 166, 173, 190, 190, 194, 198, 206, 217, 221, 228, 231, 243, 255, 272, 280, 298, 307, 381, 397, 402, 403, 413, 414, 568, 571, 787, 802, 843, 856, 868, 917], "highest_polar_longitudinal_frequency_cm-1": 948}, "ground_state": {"method": "r²SCAN", "program": "dft", "energy_above_hull_meV_per_atom": 0, "magnetic_order": "none"}, "notes_on_the_results": {"notes": ["Of the 2.75 that the ions add to the mean permittivity, 0.41 comes from the vibration at 209 cm⁻¹ (kinetic energy 71% Na and 28% F), 0.28 from that at 255 cm⁻¹ (70% Na and 28% F) and 0.28 from that at 170 cm⁻¹ (54% F and 46% Na). The lowest vibration that adds 0.1 or more is at 96 cm⁻¹ (61% F and 34% Na), and adds 0.11. The polar vibrations' mean frequency, weighted by what each adds and taken over inverse squares, is 189 cm⁻¹.", "The lowest optical vibration's kinetic energy is 74% F and 20% Na, and the highest one's 80% Be and 19% F.", "The structure's symmetry forbids piezoelectricity."]}, "run_times": {"this_property": ["r²SCAN DFPT Γ-point phonons, permittivity and Born charges with their ground state (28 atoms, 36 k-points, further k-points of its own for the field's response): 68 s on 16 vCPUs (AMD EPYC)."]}}